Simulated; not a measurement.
{"material": "amorphous Ba₀.₈Nb₀.₂O₁.₁₁N₀.₁₂ on 4H-SiC", "family": "amorphous insulators on GaN and silicon carbide", "design": {"channel": "4H-SiC", "host": "Ba", "guest": "Nb", "share": 0.2, "nitrogen": 0.1}, "what": "one periodic stack of amorphous Ba₀.₈Nb₀.₂O₁.₁₁N₀.₁₂ and 4H-SiC(0001), with two interfaces", "formula": "Ba32Nb8C120H24N6O55Si120", "method": "Quenched from the melt with the learned potential PET-MAD, and partly relaxed in r²SCAN with the channel's inner planes held. The barriers use this stack's line-up, HSE06 edges for the channel, and dielectric-dependent PBE0 edges for the vibrating glass. The channel is two mirrored halves, whose backs are capped with hydrogen and face each other across a gap.", "check_against_measurements": {"summary": "Barriers for holes were compared with 18 photoemission values from three groups, mostly of simple oxides on GaN. A change of insulator within one group's values was 0.63 eV off, against 1.03 eV for predicting no change, but among the metal oxides alone it was hardly better than predicting no change. Barriers for electrons failed the same check (1.6 eV off, no better than no change), and oxynitrides, the interface's own dipole and the other properties are unchecked.", "properties": {"barrier for holes": {"bar": "missed, with an error in a change of 0.63 eV, where 0.5 was allowed and predicting no change gives 1.03", "least_change_taken_as_resolved": "0.65 eV"}}, "failed": {"barrier for electrons": "an error in a change of 1.63 eV, against a bar of 0.50 and 1.60 for predicting no change"}}, "known_limit": "Against 12 measured cases on GaN and SiC, ten of this method's conduction edges were within about 0.8 eV, as often high as low. MgO's was about 3 eV too low, and that of an oxide of Al and Ti 1.5 eV too high. So a change in the barrier for electrons between insulators was no better than predicting none.", "caveats": ["By our own rule, a cell is partly crystallised if its cations' strongest Bragg peak is over half a perfect crystal's. Glassy ones have 0.15 to 0.4 of it, and some lie between.", "The hybrid's gaps of these glasses can miss those of real films by about 2 eV either way. Silica's is 9.9 eV against a measured 8.9 (Afanas'ev and Stesmans, 2000), and MgO's barriers on GaN are 2.3 eV for holes and 0.1 for electrons, against a measured 1.2 and 2.8 (Supardan and colleagues, 2019)."], "quench_ps": 13.8, "partly_crystallised": false, "strongest_bragg_peak_of_the_cations": 0.41, "barriers_ev": {"electrons": 0.066, "holes": 1.109}, "r2scan_gap_at_one_k_point_ev": 1.162, "largest_force_left_ev_angstrom": 0.26, "structure_from_learned_potential": {"lattice_angstrom": [[9.228, 5.328, 0.0], [-9.228, 5.328, 0.0], [0.0, 0.0, 53.226]], "sites_fractional": [["Si", 0.9959, 0.4985, 0.5065], ["Si", 0.1653, 0.8358, 0.5066], ["Si", 0.9979, 0.9994, 0.5161], ["Si", 0.1701, 0.3433, 0.5168], ["Si", 0.3305, 0.674, 0.5158], ["Si", 0.3299, 0.169, 0.5172], ["Si", 0.5037, 0.5034, 0.5172], ["Si", 0.6641, 0.8332, 0.5172], ["Si", 0.5081, 0.0048, 0.516], ["Si", 0.6682, 0.3331, 0.5154], ["Si", 0.8429, 0.6652, 0.5161], ["Si", 0.8295, 0.1633, 0.5166], ["C", 0.1633, 0.6667, 0.5015], ["C", 0.3358, 0.0022, 0.5042], ["C", 0.1652, 0.1706, 0.5045], ["C", 0.3361, 0.507, 0.5043], ["C", 0.4994, 0.8353, 0.5035], ["C", 0.4988, 0.3329, 0.5043], ["C", 0.673, 0.6686, 0.5049], ["C", 0.8318, 0.9996, 0.5039], ["C", 0.6688, 0.1682, 0.5028], ["C", 0.8309, 0.4991, 0.5014], ["C", 0.9994, 0.8355, 0.5021], ["C", 0.9987, 0.332, 0.5035], ["Si", 0.1669, 0.6665, 0.4657], ["Si", 0.3349, 0.0017, 0.4673], ["Si", 0.1669, 0.1683, 0.4685], ["Si", 0.3349, 0.5013, 0.4685], ["Si", 0.501, 0.8336, 0.4681], ["Si", 0.4991, 0.3333, 0.4685], ["Si", 0.6675, 0.6671, 0.4688], ["Si", 0.8324, 0.9997, 0.4684], ["Si", 0.667, 0.1662, 0.4678], ["Si", 0.8314, 0.4995, 0.4664], ["Si", 0.9985, 0.8339, 0.4667], ["Si", 0.9993, 0.3314, 0.4672], ["C", 0.1667, 0.5, 0.4558], ["C", 0.3333, 0.8333, 0.4558], ["C", 0.1667, 1.0, 0.4558], ["C", 0.3333, 0.3333, 0.4558], ["C", 0.5, 0.6667, 0.4558], ["C", 0.5, 0.1667, 0.4558], ["C", 0.6667, 0.5, 0.4558], ["C", 0.8333, 0.8333, 0.4558], ["C", 0.6667, 1.0, 0.4558], ["C", 0.8333, 0.3333, 0.4558], ["C", 0.0, 0.6667, 0.4558], ["C", 0.0, 0.1667, 0.4558], ["Si", 0.1667, 0.5, 0.4203], ["Si", 0.3333, 0.8333, 0.4203], ["Si", 0.1667, 1.0, 0.4203], ["Si", 0.3333, 0.3333, 0.4203], ["Si", 0.5, 0.6667, 0.4203], ["Si", 0.5, 0.1667, 0.4203], ["Si", 0.6667, 0.5, 0.4203], ["Si", 0.8333, 0.8333, 0.4203], ["Si", 0.6667, 1.0, 0.4203], ["Si", 0.8333, 0.3333, 0.4203], ["Si", 0.0, 0.6667, 0.4203], ["Si", 0.0, 0.1667, 0.4203], ["C", 0.1667, 0.6667, 0.4084], ["C", 0.3333, 0.0, 0.4084], ["C", 0.1667, 0.1667, 0.4084], ["C", 0.3333, 0.5, 0.4084], ["C", 0.5, 0.8333, 0.4084], ["C", 0.5, 0.3333, 0.4084], ["C", 0.6667, 0.6667, 0.4084], ["C", 0.8333, 0.0, 0.4084], ["C", 0.6667, 0.1667, 0.4084], ["C", 0.8333, 0.5, 0.4084], ["C", 0.0, 0.8333, 0.4084], ["C", 0.0, 0.3333, 0.4084], ["Si", 0.1667, 0.6667, 0.3729], ["Si", 0.3333, 0.0, 0.3729], ["Si", 0.1667, 0.1667, 0.3729], ["Si", 0.3333, 0.5, 0.3729], ["Si", 0.5, 0.8333, 0.3729], ["Si", 0.5, 0.3333, 0.3729], ["Si", 0.6667, 0.6667, 0.3729], ["Si", 0.8333, 0.0, 0.3729], ["Si", 0.6667, 0.1667, 0.3729], ["Si", 0.8333, 0.5, 0.3729], ["Si", 0.0, 0.8333, 0.3729], ["Si", 0.0, 0.3333, 0.3729], ["C", 1.0, 0.5, 0.3612], ["C", 0.1667, 0.8333, 0.3612], ["C", 0.0, 0.0, 0.3612], ["C", 0.1667, 0.3333, 0.3612], ["C", 0.3333, 0.6667, 0.3612], ["C", 0.3333, 0.1667, 0.3612], ["C", 0.5, 0.5, 0.3612], ["C", 0.6667, 0.8333, 0.3612], ["C", 0.5, 1.0, 0.3612], ["C", 0.6667, 0.3333, 0.3612], ["C", 0.8333, 0.6667, 0.3612], ["C", 0.8333, 0.1667, 0.3612], ["Si", 1.0, 0.5, 0.3256], ["Si", 0.1667, 0.8333, 0.3256], ["Si", 0.0, 0.0, 0.3256], ["Si", 0.1667, 0.3333, 0.3256], ["Si", 0.3333, 0.6667, 0.3256], ["Si", 0.3333, 0.1667, 0.3256], ["Si", 0.5, 0.5, 0.3256], ["Si", 0.6667, 0.8333, 0.3256], ["Si", 0.5, 1.0, 0.3256], ["Si", 0.6667, 0.3333, 0.3256], ["Si", 0.8333, 0.6667, 0.3256], ["Si", 0.8333, 0.1667, 0.3256], ["C", 0.1667, 0.6667, 0.3138], ["C", 0.3333, 0.0, 0.3138], ["C", 0.1667, 0.1667, 0.3138], ["C", 0.3333, 0.5, 0.3138], ["C", 0.5, 0.8333, 0.3138], ["C", 0.5, 0.3333, 0.3138], ["C", 0.6667, 0.6667, 0.3138], ["C", 0.8333, 0.0, 0.3138], ["C", 0.6667, 0.1667, 0.3138], ["C", 0.8333, 0.5, 0.3138], ["C", 0.0, 0.8333, 0.3138], ["C", 0.0, 0.3333, 0.3138], ["H", 0.1667, 0.6667, 0.2937], ["H", 0.3333, 0.0, 0.2937], ["H", 0.1667, 0.1667, 0.2937], ["H", 0.3333, 0.5, 0.2937], ["H", 0.5, 0.8333, 0.2937], ["H", 0.5, 0.3333, 0.2937], ["H", 0.6667, 0.6667, 0.2937], ["H", 0.8333, 0.0, 0.2937], ["H", 0.6667, 0.1667, 0.2937], ["H", 0.8333, 0.5, 0.2937], ["H", 0.0, 0.8333, 0.2937], ["H", 0.0, 0.3333, 0.2937], ["Si", 0.0026, 0.5027, 0.9973], ["Si", 0.1661, 0.8396, 0.9986], ["Si", 0.9978, 0.0006, 0.9987], ["Si", 0.1709, 0.3317, 0.9966], ["Si", 0.3326, 0.6591, 0.9978], ["Si", 0.3492, 0.1671, 0.0001], ["Si", 0.4976, 0.4985, 0.9998], ["Si", 0.6656, 0.8312, 0.0085], ["Si", 0.4937, 0.9892, 0.0014], ["Si", 0.6737, 0.3452, 0.0018], ["Si", 0.8365, 0.6744, 0.9982], ["Si", 0.8232, 0.1666, 0.998], ["C", 0.1697, 0.6693, 0.01], ["C", 0.3341, 0.9972, 0.0128], ["C", 0.1728, 0.1657, 0.0096], ["C", 0.3309, 0.4965, 0.0115], ["C", 0.4964, 0.8266, 0.0125], ["C", 0.5043, 0.338, 0.0127], ["C", 0.6663, 0.6646, 0.0122], ["C", 0.8311, 0.0031, 0.0116], ["C", 0.661, 0.1665, 0.0116], ["C", 0.8402, 0.5084, 0.0116], ["C", 0.9992, 0.8367, 0.0116], ["C", 0.9985, 0.3299, 0.0092], ["Si", 0.1667, 0.6666, 0.0461], ["Si", 0.3329, 0.9996, 0.0476], ["Si", 0.1683, 0.1667, 0.0462], ["Si", 0.3316, 0.4986, 0.0468], ["Si", 0.4978, 0.8316, 0.0483], ["Si", 0.5001, 0.3338, 0.0477], ["Si", 0.6667, 0.6651, 0.0481], ["Si", 0.8342, 0.002, 0.0478], ["Si", 0.6659, 0.1672, 0.0472], ["Si", 0.8358, 0.5024, 0.0469], ["Si", 0.0004, 0.8337, 0.0468], ["Si", 0.0, 0.333, 0.0459], ["C", 0.1667, 0.5, 0.059], ["C", 0.3333, 0.8333, 0.059], ["C", 0.1667, 1.0, 0.059], ["C", 0.3333, 0.3333, 0.059], ["C", 0.5, 0.6667, 0.059], ["C", 0.5, 0.1667, 0.059], ["C", 0.6667, 0.5, 0.059], ["C", 0.8333, 0.8333, 0.059], ["C", 0.6667, 1.0, 0.059], ["C", 0.8333, 0.3333, 0.059], ["C", 0.0, 0.6667, 0.059], ["C", 0.0, 0.1667, 0.059], ["Si", 0.1667, 0.5, 0.0946], ["Si", 0.3333, 0.8333, 0.0946], ["Si", 0.1667, 1.0, 0.0946], ["Si", 0.3333, 0.3333, 0.0946], ["Si", 0.5, 0.6667, 0.0946], ["Si", 0.5, 0.1667, 0.0946], ["Si", 0.6667, 0.5, 0.0946], ["Si", 0.8333, 0.8333, 0.0946], ["Si", 0.6667, 1.0, 0.0946], ["Si", 0.8333, 0.3333, 0.0946], ["Si", 0.0, 0.6667, 0.0946], ["Si", 0.0, 0.1667, 0.0946], ["C", 0.1667, 0.6667, 0.1065], ["C", 0.3333, 0.0, 0.1065], ["C", 0.1667, 0.1667, 0.1065], ["C", 0.3333, 0.5, 0.1065], ["C", 0.5, 0.8333, 0.1065], ["C", 0.5, 0.3333, 0.1065], ["C", 0.6667, 0.6667, 0.1065], ["C", 0.8333, 0.0, 0.1065], ["C", 0.6667, 0.1667, 0.1065], ["C", 0.8333, 0.5, 0.1065], ["C", 0.0, 0.8333, 0.1065], ["C", 0.0, 0.3333, 0.1065], ["Si", 0.1667, 0.6667, 0.1419], ["Si", 0.3333, 0.0, 0.1419], ["Si", 0.1667, 0.1667, 0.1419], ["Si", 0.3333, 0.5, 0.1419], ["Si", 0.5, 0.8333, 0.1419], ["Si", 0.5, 0.3333, 0.1419], ["Si", 0.6667, 0.6667, 0.1419], ["Si", 0.8333, 0.0, 0.1419], ["Si", 0.6667, 0.1667, 0.1419], ["Si", 0.8333, 0.5, 0.1419], ["Si", 0.0, 0.8333, 0.1419], ["Si", 0.0, 0.3333, 0.1419], ["C", 1.0, 0.5, 0.1536], ["C", 0.1667, 0.8333, 0.1536], ["C", 0.0, 0.0, 0.1536], ["C", 0.1667, 0.3333, 0.1536], ["C", 0.3333, 0.6667, 0.1536], ["C", 0.3333, 0.1667, 0.1536], ["C", 0.5, 0.5, 0.1536], ["C", 0.6667, 0.8333, 0.1536], ["C", 0.5, 1.0, 0.1536], ["C", 0.6667, 0.3333, 0.1536], ["C", 0.8333, 0.6667, 0.1536], ["C", 0.8333, 0.1667, 0.1536], ["Si", 1.0, 0.5, 0.1892], ["Si", 0.1667, 0.8333, 0.1892], ["Si", 0.0, 0.0, 0.1892], ["Si", 0.1667, 0.3333, 0.1892], ["Si", 0.3333, 0.6667, 0.1892], ["Si", 0.3333, 0.1667, 0.1892], ["Si", 0.5, 0.5, 0.1892], ["Si", 0.6667, 0.8333, 0.1892], ["Si", 0.5, 1.0, 0.1892], ["Si", 0.6667, 0.3333, 0.1892], ["Si", 0.8333, 0.6667, 0.1892], ["Si", 0.8333, 0.1667, 0.1892], ["C", 0.1667, 0.6667, 0.2011], ["C", 0.3333, 0.0, 0.2011], ["C", 0.1667, 0.1667, 0.2011], ["C", 0.3333, 0.5, 0.2011], ["C", 0.5, 0.8333, 0.2011], ["C", 0.5, 0.3333, 0.2011], ["C", 0.6667, 0.6667, 0.2011], ["C", 0.8333, 0.0, 0.2011], ["C", 0.6667, 0.1667, 0.2011], ["C", 0.8333, 0.5, 0.2011], ["C", 0.0, 0.8333, 0.2011], ["C", 0.0, 0.3333, 0.2011], ["H", 0.1667, 0.6667, 0.2212], ["H", 0.3333, 0.0, 0.2212], ["H", 0.1667, 0.1667, 0.2212], ["H", 0.3333, 0.5, 0.2212], ["H", 0.5, 0.8333, 0.2212], ["H", 0.5, 0.3333, 0.2212], ["H", 0.6667, 0.6667, 0.2212], ["H", 0.8333, 0.0, 0.2212], ["H", 0.6667, 0.1667, 0.2212], ["H", 0.8333, 0.5, 0.2212], ["H", 0.0, 0.8333, 0.2212], ["H", 0.0, 0.3333, 0.2212], ["O", 0.9577, 0.9838, 0.85], ["O", 0.9398, 0.5932, 0.6642], ["Ba", 0.4434, 0.238, 0.8874], ["N", 0.5802, 0.1775, 0.9235], ["Ba", 0.8481, 0.1201, 0.8279], ["O", 0.7241, 0.1594, 0.6677], ["O", 0.8237, 0.6902, 0.9686], ["O", 0.7758, 0.3084, 0.8411], ["O", 0.519, 0.0214, 0.5462], ["O", 0.0515, 0.8131, 0.6053], ["N", 0.6919, 0.4203, 0.7951], ["O", 0.7189, 0.0201, 0.7358], ["O", 0.6113, 0.3593, 0.7379], ["O", 0.2445, 0.6777, 0.786], ["Ba", 0.3978, 0.6106, 0.579], ["N", 0.2867, 0.5714, 0.6765], ["O", 0.351, 0.5583, 0.7308], ["O", 0.5356, 0.527, 0.6098], ["Ba", 0.72, 0.1903, 0.7668], ["O", 0.1212, 0.4086, 0.6111], ["Ba", 0.0109, 0.8413, 0.6886], ["O", 0.5064, 0.5052, 0.5475], ["N", 0.6496, 0.6374, 0.7644], ["Ba", 0.3288, 0.3846, 0.6402], ["O", 0.829, 0.1668, 0.5472], ["Nb", 0.6365, 0.3475, 0.8285], ["Ba", 0.5269, 0.1541, 0.6419], ["Nb", 0.9855, 0.9564, 0.8842], ["O", 0.9228, 0.0436, 0.9074], ["O", 0.0591, 0.5327, 0.7214], ["Ba", 0.185, 0.0976, 0.942], ["Ba", 0.268, 0.9003, 0.5681], ["O", 0.3878, 0.3541, 0.9232], ["O", 0.3499, 0.6541, 0.9675], ["Nb", 0.254, 0.62, 0.7085], ["Nb", 0.5765, 0.4405, 0.768], ["Ba", 0.7298, 0.8901, 0.9451], ["O", 0.2943, 0.6934, 0.5445], ["O", 0.9715, 0.007, 0.9691], ["O", 0.2487, 0.9269, 0.6522], ["Ba", 0.5387, 0.5201, 0.705], ["Ba", 0.1751, 0.7027, 0.9369], ["O", 0.6966, 0.3503, 0.5448], ["Ba", 0.7988, 0.7707, 0.5768], ["Ba", 0.6392, 0.926, 0.6924], ["O", 0.0017, 0.1867, 0.7891], ["Ba", 0.8939, 0.1738, 0.6318], ["O", 0.3734, 0.3361, 0.7754], ["O", 0.2892, 0.1422, 0.6103], ["O", 0.0029, 0.8659, 0.7943], ["O", 0.0028, 0.5052, 0.9671], ["Ba", 0.9053, 0.9569, 0.7561], ["O", 0.8878, 0.6598, 0.5448], ["Ba", 0.1909, 0.4304, 0.7702], ["O", 0.9928, 0.9743, 0.5458], ["Nb", 0.5787, 0.162, 0.9567], ["N", 0.0179, 0.0099, 0.6448], ["Ba", 0.1554, 0.6381, 0.6403], ["Nb", 0.1459, 0.9724, 0.6282], ["O", 0.3184, 0.153, 0.5474], ["O", 0.4563, 0.0269, 0.7721], ["O", 0.646, 0.9168, 0.805], ["Nb", 0.6597, 0.039, 0.5774], ["O", 0.2326, 0.5087, 0.9217], ["Nb", 0.3791, 0.5067, 0.9401], ["O", 0.4481, 0.187, 0.8336], ["Ba", 0.9688, 0.3167, 0.9318], ["O", 0.6508, 0.835, 0.5474], ["O", 0.4912, 0.9655, 0.9705], ["O", 0.1891, 0.3361, 0.966], ["O", 0.8061, 0.0074, 0.5925], ["O", 0.1825, 0.0318, 0.8906], ["Ba", 0.741, 0.6293, 0.6437], ["O", 0.7358, 0.7448, 0.6869], ["Ba", 0.724, 0.5287, 0.9327], ["Ba", 0.7589, 0.7368, 0.815], ["O", 0.501, 0.4995, 0.9698], ["O", 0.4823, 0.8927, 0.592], ["O", 0.4006, 0.168, 0.9704], ["O", 0.095, 0.9174, 0.734], ["O", 0.5539, 0.3832, 0.6654], ["Ba", 0.0955, 0.1705, 0.5774], ["O", 0.6855, 0.3555, 0.9707], ["O", 0.3645, 0.8261, 0.7135], ["O", 0.8943, 0.7625, 0.891], ["N", 0.6975, 0.2021, 0.5957], ["Ba", 0.4017, 0.8993, 0.8122], ["O", 0.7803, 0.1517, 0.9675], ["O", 0.9325, 0.5062, 0.9091], ["O", 0.1615, 0.3638, 0.5467], ["Ba", 0.9368, 0.5697, 0.8689], ["Ba", 0.0451, 0.7032, 0.7649], ["Ba", 0.9308, 0.417, 0.5695], ["O", 0.1705, 0.8682, 0.969], ["Ba", 0.5037, 0.7936, 0.7596], ["O", 0.667, 0.5023, 0.8487], ["Ba", 0.1891, 0.112, 0.8073], ["Ba", 0.5224, 0.3232, 0.5785], ["O", 0.5459, 0.6546, 0.9261], ["Ba", 0.3635, 0.0586, 0.732], ["Ba", 0.8151, 0.3903, 0.6937]]}, "structure_after_r2scan": {"lattice_angstrom": [[9.228, 5.328, 0.0], [-9.228, 5.328, 0.0], [0.0, 0.0, 53.226]], "sites_fractional": [["Si", 0.9958, 0.4988, 0.5066], ["Si", 0.164, 0.8344, 0.5067], ["Si", 0.9966, 0.9974, 0.516], ["Si", 0.1696, 0.3415, 0.5168], ["Si", 0.3301, 0.6723, 0.5159], ["Si", 0.3288, 0.167, 0.5172], ["Si", 0.5037, 0.5021, 0.5175], ["Si", 0.6637, 0.8325, 0.5173], ["Si", 0.5069, 0.0032, 0.5161], ["Si", 0.6687, 0.3325, 0.5156], ["Si", 0.8441, 0.6648, 0.516], ["Si", 0.8287, 0.1617, 0.5166], ["C", 0.1638, 0.6663, 0.5013], ["C", 0.3349, 0.0007, 0.5042], ["C", 0.1645, 0.1692, 0.5045], ["C", 0.336, 0.5057, 0.5044], ["C", 0.4989, 0.8341, 0.5036], ["C", 0.4987, 0.3319, 0.5046], ["C", 0.6726, 0.6678, 0.5051], ["C", 0.8313, 0.9986, 0.5039], ["C", 0.6678, 0.1669, 0.503], ["C", 0.8304, 0.4982, 0.5014], ["C", 0.9992, 0.8348, 0.5018], ["C", 0.9984, 0.332, 0.5038], ["Si", 0.1669, 0.6664, 0.4656], ["Si", 0.3346, 0.0014, 0.4674], ["Si", 0.1668, 0.1681, 0.4687], ["Si", 0.3352, 0.5012, 0.4686], ["Si", 0.501, 0.8333, 0.4683], ["Si", 0.4991, 0.3331, 0.4687], ["Si", 0.6677, 0.667, 0.469], ["Si", 0.8322, 0.9995, 0.4685], ["Si", 0.6668, 0.1658, 0.468], ["Si", 0.8312, 0.4991, 0.4664], ["Si", 0.9986, 0.8339, 0.4666], ["Si", 0.999, 0.3315, 0.4672], ["C", 0.1667, 0.5, 0.4558], ["C", 0.3333, 0.8333, 0.4558], ["C", 0.1667, 1.0, 0.4558], ["C", 0.3333, 0.3333, 0.4558], ["C", 0.5, 0.6667, 0.4558], ["C", 0.5, 0.1667, 0.4558], ["C", 0.6667, 0.5, 0.4558], ["C", 0.8333, 0.8333, 0.4558], ["C", 0.6667, 1.0, 0.4558], ["C", 0.8333, 0.3333, 0.4558], ["C", 0.0, 0.6667, 0.4558], ["C", 0.0, 0.1667, 0.4558], ["Si", 0.1667, 0.5, 0.4203], ["Si", 0.3333, 0.8333, 0.4203], ["Si", 0.1667, 1.0, 0.4203], ["Si", 0.3333, 0.3333, 0.4203], ["Si", 0.5, 0.6667, 0.4203], ["Si", 0.5, 0.1667, 0.4203], ["Si", 0.6667, 0.5, 0.4203], ["Si", 0.8333, 0.8333, 0.4203], ["Si", 0.6667, 1.0, 0.4203], ["Si", 0.8333, 0.3333, 0.4203], ["Si", 0.0, 0.6667, 0.4203], ["Si", 0.0, 0.1667, 0.4203], ["C", 0.1667, 0.6667, 0.4084], ["C", 0.3333, 0.0, 0.4084], ["C", 0.1667, 0.1667, 0.4084], ["C", 0.3333, 0.5, 0.4084], ["C", 0.5, 0.8333, 0.4084], ["C", 0.5, 0.3333, 0.4084], ["C", 0.6667, 0.6667, 0.4084], ["C", 0.8333, 0.0, 0.4084], ["C", 0.6667, 0.1667, 0.4084], ["C", 0.8333, 0.5, 0.4084], ["C", 0.0, 0.8333, 0.4084], ["C", 0.0, 0.3333, 0.4084], ["Si", 0.1667, 0.6667, 0.3729], ["Si", 0.3333, 0.0, 0.3729], ["Si", 0.1667, 0.1667, 0.3729], ["Si", 0.3333, 0.5, 0.3729], ["Si", 0.5, 0.8333, 0.3729], ["Si", 0.5, 0.3333, 0.3729], ["Si", 0.6667, 0.6667, 0.3729], ["Si", 0.8333, 0.0, 0.3729], ["Si", 0.6667, 0.1667, 0.3729], ["Si", 0.8333, 0.5, 0.3729], ["Si", 0.0, 0.8333, 0.3729], ["Si", 0.0, 0.3333, 0.3729], ["C", 1.0, 0.5, 0.3612], ["C", 0.1667, 0.8333, 0.3612], ["C", 0.0, 0.0, 0.3612], ["C", 0.1667, 0.3333, 0.3612], ["C", 0.3333, 0.6667, 0.3612], ["C", 0.3333, 0.1667, 0.3612], ["C", 0.5, 0.5, 0.3612], ["C", 0.6667, 0.8333, 0.3612], ["C", 0.5, 1.0, 0.3612], ["C", 0.6667, 0.3333, 0.3612], ["C", 0.8333, 0.6667, 0.3612], ["C", 0.8333, 0.1667, 0.3612], ["Si", 1.0, 0.5, 0.3256], ["Si", 0.1667, 0.8333, 0.3256], ["Si", 0.0, 0.0, 0.3256], ["Si", 0.1667, 0.3333, 0.3256], ["Si", 0.3333, 0.6667, 0.3256], ["Si", 0.3333, 0.1667, 0.3256], ["Si", 0.5, 0.5, 0.3256], ["Si", 0.6667, 0.8333, 0.3256], ["Si", 0.5, 1.0, 0.3256], ["Si", 0.6667, 0.3333, 0.3256], ["Si", 0.8333, 0.6667, 0.3256], ["Si", 0.8333, 0.1667, 0.3256], ["C", 0.1667, 0.6667, 0.3138], ["C", 0.3333, 0.0, 0.3138], ["C", 0.1667, 0.1667, 0.3138], ["C", 0.3333, 0.5, 0.3138], ["C", 0.5, 0.8333, 0.3138], ["C", 0.5, 0.3333, 0.3138], ["C", 0.6667, 0.6667, 0.3138], ["C", 0.8333, 0.0, 0.3138], ["C", 0.6667, 0.1667, 0.3138], ["C", 0.8333, 0.5, 0.3138], ["C", 0.0, 0.8333, 0.3138], ["C", 0.0, 0.3333, 0.3138], ["H", 0.1667, 0.6667, 0.2937], ["H", 0.3333, 0.0, 0.2937], ["H", 0.1667, 0.1667, 0.2937], ["H", 0.3333, 0.5, 0.2937], ["H", 0.5, 0.8333, 0.2937], ["H", 0.5, 0.3333, 0.2937], ["H", 0.6667, 0.6667, 0.2937], ["H", 0.8333, 0.0, 0.2937], ["H", 0.6667, 0.1667, 0.2937], ["H", 0.8333, 0.5, 0.2937], ["H", 0.0, 0.8333, 0.2937], ["H", 0.0, 0.3333, 0.2937], ["Si", 0.0025, 0.5027, 0.9974], ["Si", 0.1653, 0.8383, 0.9989], ["Si", 0.9977, 1.0, 0.9991], ["Si", 0.1709, 0.3313, 0.9969], ["Si", 0.3325, 0.6587, 0.9979], ["Si", 0.3488, 0.1661, 0.0001], ["Si", 0.4965, 0.4969, 1.0], ["Si", 0.6652, 0.8303, 0.0086], ["Si", 0.493, 0.9881, 0.0018], ["Si", 0.6731, 0.3437, 0.0018], ["Si", 0.8355, 0.6733, 0.9983], ["Si", 0.8228, 0.1652, 0.9984], ["C", 0.1693, 0.6688, 0.0101], ["C", 0.3333, 0.9962, 0.0129], ["C", 0.1726, 0.1654, 0.0097], ["C", 0.3307, 0.496, 0.0116], ["C", 0.4965, 0.8259, 0.0127], ["C", 0.5041, 0.3369, 0.0127], ["C", 0.6654, 0.6636, 0.0122], ["C", 0.8308, 0.0021, 0.0118], ["C", 0.6609, 0.1657, 0.0118], ["C", 0.8394, 0.5073, 0.0115], ["C", 0.9985, 0.8355, 0.0117], ["C", 0.9985, 0.3296, 0.0091], ["Si", 0.1668, 0.6664, 0.0461], ["Si", 0.3328, 0.9994, 0.0476], ["Si", 0.1686, 0.1664, 0.0461], ["Si", 0.3316, 0.4985, 0.0468], ["Si", 0.4978, 0.8314, 0.0484], ["Si", 0.5, 0.3337, 0.0475], ["Si", 0.6664, 0.665, 0.048], ["Si", 0.8338, 0.0015, 0.0479], ["Si", 0.6656, 0.1671, 0.0473], ["Si", 0.8357, 0.5024, 0.0468], ["Si", 0.0001, 0.8333, 0.0468], ["Si", 0.9999, 0.3329, 0.0458], ["C", 0.1667, 0.5, 0.059], ["C", 0.3333, 0.8333, 0.059], ["C", 0.1667, 1.0, 0.059], ["C", 0.3333, 0.3333, 0.059], ["C", 0.5, 0.6667, 0.059], ["C", 0.5, 0.1667, 0.059], ["C", 0.6667, 0.5, 0.059], ["C", 0.8333, 0.8333, 0.059], ["C", 0.6667, 1.0, 0.059], ["C", 0.8333, 0.3333, 0.059], ["C", 0.0, 0.6667, 0.059], ["C", 0.0, 0.1667, 0.059], ["Si", 0.1667, 0.5, 0.0946], ["Si", 0.3333, 0.8333, 0.0946], ["Si", 0.1667, 1.0, 0.0946], ["Si", 0.3333, 0.3333, 0.0946], ["Si", 0.5, 0.6667, 0.0946], ["Si", 0.5, 0.1667, 0.0946], ["Si", 0.6667, 0.5, 0.0946], ["Si", 0.8333, 0.8333, 0.0946], ["Si", 0.6667, 1.0, 0.0946], ["Si", 0.8333, 0.3333, 0.0946], ["Si", 0.0, 0.6667, 0.0946], ["Si", 0.0, 0.1667, 0.0946], ["C", 0.1667, 0.6667, 0.1065], ["C", 0.3333, 0.0, 0.1065], ["C", 0.1667, 0.1667, 0.1065], ["C", 0.3333, 0.5, 0.1065], ["C", 0.5, 0.8333, 0.1065], ["C", 0.5, 0.3333, 0.1065], ["C", 0.6667, 0.6667, 0.1065], ["C", 0.8333, 0.0, 0.1065], ["C", 0.6667, 0.1667, 0.1065], ["C", 0.8333, 0.5, 0.1065], ["C", 0.0, 0.8333, 0.1065], ["C", 0.0, 0.3333, 0.1065], ["Si", 0.1667, 0.6667, 0.1419], ["Si", 0.3333, 0.0, 0.1419], ["Si", 0.1667, 0.1667, 0.1419], ["Si", 0.3333, 0.5, 0.1419], ["Si", 0.5, 0.8333, 0.1419], ["Si", 0.5, 0.3333, 0.1419], ["Si", 0.6667, 0.6667, 0.1419], ["Si", 0.8333, 0.0, 0.1419], ["Si", 0.6667, 0.1667, 0.1419], ["Si", 0.8333, 0.5, 0.1419], ["Si", 0.0, 0.8333, 0.1419], ["Si", 0.0, 0.3333, 0.1419], ["C", 1.0, 0.5, 0.1536], ["C", 0.1667, 0.8333, 0.1536], ["C", 0.0, 0.0, 0.1536], ["C", 0.1667, 0.3333, 0.1536], ["C", 0.3333, 0.6667, 0.1536], ["C", 0.3333, 0.1667, 0.1536], ["C", 0.5, 0.5, 0.1536], ["C", 0.6667, 0.8333, 0.1536], ["C", 0.5, 1.0, 0.1536], ["C", 0.6667, 0.3333, 0.1536], ["C", 0.8333, 0.6667, 0.1536], ["C", 0.8333, 0.1667, 0.1536], ["Si", 1.0, 0.5, 0.1892], ["Si", 0.1667, 0.8333, 0.1892], ["Si", 0.0, 0.0, 0.1892], ["Si", 0.1667, 0.3333, 0.1892], ["Si", 0.3333, 0.6667, 0.1892], ["Si", 0.3333, 0.1667, 0.1892], ["Si", 0.5, 0.5, 0.1892], ["Si", 0.6667, 0.8333, 0.1892], ["Si", 0.5, 1.0, 0.1892], ["Si", 0.6667, 0.3333, 0.1892], ["Si", 0.8333, 0.6667, 0.1892], ["Si", 0.8333, 0.1667, 0.1892], ["C", 0.1667, 0.6667, 0.2011], ["C", 0.3333, 0.0, 0.2011], ["C", 0.1667, 0.1667, 0.2011], ["C", 0.3333, 0.5, 0.2011], ["C", 0.5, 0.8333, 0.2011], ["C", 0.5, 0.3333, 0.2011], ["C", 0.6667, 0.6667, 0.2011], ["C", 0.8333, 0.0, 0.2011], ["C", 0.6667, 0.1667, 0.2011], ["C", 0.8333, 0.5, 0.2011], ["C", 0.0, 0.8333, 0.2011], ["C", 0.0, 0.3333, 0.2011], ["H", 0.1667, 0.6667, 0.2212], ["H", 0.3333, 0.0, 0.2212], ["H", 0.1667, 0.1667, 0.2212], ["H", 0.3333, 0.5, 0.2212], ["H", 0.5, 0.8333, 0.2212], ["H", 0.5, 0.3333, 0.2212], ["H", 0.6667, 0.6667, 0.2212], ["H", 0.8333, 0.0, 0.2212], ["H", 0.6667, 0.1667, 0.2212], ["H", 0.8333, 0.5, 0.2212], ["H", 0.0, 0.8333, 0.2212], ["H", 0.0, 0.3333, 0.2212], ["O", 0.0544, 0.0437, 0.8521], ["O", 0.9354, 0.5595, 0.6663], ["Ba", 0.4345, 0.2124, 0.8881], ["N", 0.581, 0.1712, 0.9238], ["Ba", 0.8519, 0.0559, 0.8275], ["O", 0.7151, 0.1176, 0.6672], ["O", 0.8206, 0.6889, 0.9686], ["O", 0.774, 0.2398, 0.8394], ["O", 0.5158, 0.0178, 0.5465], ["O", 0.0414, 0.7769, 0.6058], ["N", 0.6752, 0.3561, 0.7967], ["O", 0.7149, 0.9595, 0.7356], ["O", 0.6161, 0.296, 0.738], ["O", 0.2473, 0.6157, 0.785], ["Ba", 0.3899, 0.5982, 0.5792], ["N", 0.2546, 0.5098, 0.6755], ["O", 0.346, 0.4947, 0.7282], ["O", 0.534, 0.5156, 0.6092], ["Ba", 0.7271, 0.1352, 0.7664], ["O", 0.1138, 0.3923, 0.6087], ["Ba", 0.0058, 0.8056, 0.6889], ["O", 0.5072, 0.5031, 0.5478], ["N", 0.6346, 0.5647, 0.7648], ["Ba", 0.3276, 0.3596, 0.6398], ["O", 0.8286, 0.1617, 0.5471], ["Nb", 0.6248, 0.2693, 0.8292], ["Ba", 0.5195, 0.1158, 0.6398], ["Nb", 0.0118, 0.939, 0.8823], ["O", 0.9337, 0.0028, 0.9069], ["O", 0.0549, 0.4681, 0.7244], ["Ba", 0.1812, 0.089, 0.9424], ["Ba", 0.2657, 0.8935, 0.5688], ["O", 0.3835, 0.3481, 0.9229], ["O", 0.3502, 0.6537, 0.9677], ["Nb", 0.2425, 0.5595, 0.7084], ["Nb", 0.5676, 0.3692, 0.7677], ["Ba", 0.7328, 0.8851, 0.9457], ["O", 0.2913, 0.6882, 0.5446], ["O", 0.9709, 0.0083, 0.9696], ["O", 0.2348, 0.8952, 0.6523], ["Ba", 0.5401, 0.4615, 0.7053], ["Ba", 0.1816, 0.7087, 0.9366], ["O", 0.6994, 0.3502, 0.545], ["Ba", 0.7912, 0.7572, 0.5764], ["Ba", 0.6344, 0.8789, 0.6915], ["O", 0.9896, 0.1262, 0.787], ["Ba", 0.893, 0.1495, 0.6318], ["O", 0.3628, 0.2596, 0.7733], ["O", 0.2729, 0.1095, 0.61], ["O", 0.9882, 0.7978, 0.7974], ["O", 0.004, 0.5063, 0.9672], ["Ba", 0.8952, 0.8913, 0.7582], ["O", 0.893, 0.6598, 0.5445], ["Ba", 0.1877, 0.3658, 0.7682], ["O", 0.9888, 0.9683, 0.5457], ["Nb", 0.5773, 0.1577, 0.9571], ["N", 0.9987, 0.9676, 0.6451], ["Ba", 0.1466, 0.6085, 0.6402], ["Nb", 0.1318, 0.939, 0.6282], ["O", 0.3156, 0.1481, 0.5474], ["O", 0.461, 0.9639, 0.773], ["O", 0.6456, 0.8402, 0.8055], ["Nb", 0.6583, 0.0299, 0.5769], ["O", 0.23, 0.5048, 0.9219], ["Nb", 0.3755, 0.5002, 0.9402], ["O", 0.441, 0.1033, 0.8331], ["Ba", 0.9684, 0.319, 0.934], ["O", 0.6491, 0.8335, 0.5475], ["O", 0.489, 0.9627, 0.9709], ["O", 0.1889, 0.3359, 0.9662], ["O", 0.8028, 0.9953, 0.592], ["O", 0.1862, 0.9701, 0.8961], ["Ba", 0.7378, 0.5958, 0.6436], ["O", 0.7256, 0.696, 0.6878], ["Ba", 0.7157, 0.52, 0.9335], ["Ba", 0.7335, 0.6516, 0.8144], ["O", 0.4987, 0.4949, 0.9698], ["O", 0.4814, 0.8877, 0.5926], ["O", 0.3992, 0.166, 0.9705], ["O", 0.092, 0.8597, 0.7361], ["O", 0.5405, 0.3455, 0.6627], ["Ba", 0.0949, 0.1628, 0.5769], ["O", 0.6856, 0.352, 0.9707], ["O", 0.3563, 0.7645, 0.714], ["O", 0.8883, 0.7471, 0.8751], ["N", 0.6985, 0.1924, 0.5956], ["Ba", 0.4075, 0.8338, 0.813], ["O", 0.7782, 0.1474, 0.9679], ["O", 0.9307, 0.5087, 0.91], ["O", 0.1605, 0.3597, 0.5467], ["Ba", 0.9191, 0.5246, 0.8682], ["Ba", 0.046, 0.6452, 0.7655], ["Ba", 0.9366, 0.4083, 0.5699], ["O", 0.1679, 0.8656, 0.9692], ["Ba", 0.4988, 0.7311, 0.7583], ["O", 0.6372, 0.4112, 0.8512], ["Ba", 0.1911, 0.05, 0.8077], ["Ba", 0.5213, 0.3132, 0.5779], ["O", 0.5431, 0.6508, 0.9265], ["Ba", 0.3626, 0.0003, 0.7339], ["Ba", 0.8211, 0.3458, 0.6941]]}, "definitions": "The barrier for holes is the channel's valence edge less the insulator's, and that for electrons is the insulator's conduction edge less the channel's. By our own rule, the glass's valence edge passes over one filled level for every 20 anions, which in oxides usually puts it 0.2 to 0.7 eV under the highest, and with nitrogen can put it further. Its conduction edge passes over up to as many empty levels that are spread over fewer than ten atoms.", "run_times": ["r²SCAN and HSE06 on the channel's crystal (8 atoms): 8 s on 16 vCPUs (Intel Xeon).", "melt, quench and vibrations of the glass with PET-MAD, 6 runs (90 atoms): 1,623 to 1,801 s each on 4 vCPUs (AMD EPYC).", "r²SCAN relaxation of the glass in the DFT code, 6 runs (90 atoms): 170 to 760 s each on 16 vCPUs (AMD EPYC, Intel Xeon).", "levels of the glass in the DFT code, once with HSE06 and twice with dielectric-dependent PBE0, 6 runs (90 atoms): 284 to 591 s each on 16 vCPUs (AMD EPYC, Intel Xeon).", "melt and quench of the insulator on the channel with PET-MAD, 10 runs (269 atoms): 977 to 3,625 s each on 16 vCPUs (AMD EPYC).", "r²SCAN relaxation of the stack in the DFT code, 10 runs (365 atoms): 337 to 816 s each on 16 vCPUs (AMD EPYC, Intel Xeon)."]}